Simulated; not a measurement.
{"formula": "HfNi5Sb", "space_group": "P4/mmm", "property": "Mössbauer parameters", "of": {"nucleus": "121Sb"}, "method": {"name": "r²SCAN", "program": "dft", "known_error": "In our tests its isomer shifts missed 16 measured ones by 0.5 mm/s on average, and its quadrupole couplings missed 83 measured ones of various elements, three of them Sb's, by 10% in the median."}, "notes": ["The parameters are for atoms at rest. Velocities are for the γ ray of 37.13 keV. The coupling is eQVzz, for the ground level's tabulated quadrupole moment Q of −543 mb (Stone, IAEA, INDC(NDS)-0833, 2021).", "The isomer shift is against InSb, from the density at the nucleus by a straight line that is fitted to the measured shifts of 16 sites. In our tests that line put InSb itself at +0.47 mm/s, and not at zero. How well it ranks similar crystals hasn't been tested.", "Spin–orbit coupling is left out, which can move the gradients at and beside Hf and Sb. In our tests it moved some heavy elements' by next to nothing, and Bi's in Bi₂Se₃ by over half."], "caution": "Some of these results are doubtful; see the notes after them.", "values": {"sites": {"Sb": {"isomer_shift_mm_per_s": 1.65, "quadrupole_coupling_mm_per_s": 0.04}}}, "structure": {"cell": {"a": 3.688, "c": 7.215}, "sites": [["Hf", "1a", 0, 0, 0], ["Ni", "1c", 0.5, 0.5, 0], ["Ni", "4i", 0, 0.5, 0.2556], ["Sb", "1d", 0.5, 0.5, 0.5]], "relaxed_in": "r²SCAN", "starting_structure": "a guess, made by putting other elements into a known structure and scaling its cell"}, "ground_state": {"method": "r²SCAN", "program": "dft", "energy_above_hull_meV_per_atom": 112, "magnetic_order": "none"}, "notes_on_the_results": {"notes": ["At Sb, a coarser mesh of k-points changes the quadrupole coupling by 0.02 mm/s.", "So its gradient, in 10²¹ V/m², isn't given as a value: Vzz = −0.096 along c and η = 0.", "By Löwdin's projections, Sb's valence shell holds 1.67 s and 3.72 p electrons, of which the p orbital along the axis of Vzz holds 1.22 electrons, and the two across it 1.25 each on average. These counts move charge from anions to cations, so they compare only between sites with like neighbours, and to about 0.03 electron. In our tests an imbalance of under 0.2 electron followed the gradient poorly. In a few test crystals an s electron was worth about −19 mm/s of shift, and a p electron +1."]}, "run_times": {"this_property": ["r²SCAN single point with electric field gradients (7 atoms, 3,872 k-points): 19 s on 16 vCPUs (AMD EPYC).", "r²SCAN single point with electric field gradients (7 atoms, 1,960 k-points): 33 s on 4 vCPUs (AMD EPYC).", "r²SCAN single point (7 atoms, 968 k-points): 22 s on 4 vCPUs (AMD EPYC).", "Together these used 8.7 vCPU-minutes."]}}